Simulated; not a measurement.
{"formula": "Sc5Rh", "space_group": "C2/m", "property": "surface energy and work function", "of": {"face": "(2 0 -1)", "termination": "half a plane of Sc, with Sc at 0.52 Å and Sc at 2.38 Å beneath it as cut"}, "method": {"name": "r²SCAN on a slab", "program": "dft", "known_error": "In our r²SCAN tests on four faces of Fe and Ni, work functions were 0.25 to 1.0 eV too low, and Fe's mean surface energy matched measurement; other magnets' are untested."}, "notes": ["The slab was started in the crystal's magnetic order, and no other was tried at the face.", "The surface stress is rough: in our test on one face of a metal, it went from 0.8 to 1.9 N/m with the mesh and the thickness.", "The moments are sizes, for each element's outermost atoms, however deep those lie. Each is within a sphere whose radius is about 0.4 of its atom's shortest bond, so a change in that bond at the face changes the value by that alone.", "The cut leaves half of one plane on each side, and a face that ends in a whole plane can have very different values.", "The cut breaks 42.7 Sc–Sc (3.10 to 3.43 Å) bonds per nm², for the two new faces together.", "The slab is bare and stoichiometric. A learned potential (PET-OMat) chose its cut and starting positions, from which r²SCAN relaxed it, with its middle held. A reconstruction may have been missed, and no other thickness was tried."], "caution": "The crystal's structure or ground state is in some doubt; see the notes after the results.", "values": {"surface_energy_J_per_m2": 1.36, "work_function_eV": 3.13, "tensile_surface_stress_averaged_over_directions_N_per_m": 0.9, "outer_atoms_move_out_from_slab_middle_A": {"Sc": -0.24}, "moment_within_spheres_of_topmost_atoms_μB": {"Sc": 0.39}, "their_moment_within_spheres_in_the_crystal_μB": {"Sc": 0.43}}, "structure": {"cell": {"a": 11.108, "b": 3.377, "c": 7.592, "beta": 111.1}, "sites": [["Sc", "2a", 0, 0, 0], ["Sc", "4i", 0.3304, 0, 0.2005], ["Sc", "4i", 0.3649, 0, 0.629], ["Rh", "2c", 0, 0, 0.5]], "relaxed_in": "r²SCAN", "starting_structure": "a calculated one from the Alexandria database", "slab": {"atoms": 24, "thickness_A": 10.3, "surface_cell": {"a": 3.38, "b": 15.25, "gamma": 90.0}}}, "ground_state": {"method": "r²SCAN", "program": "dft", "energy_above_hull_meV_per_atom": 58, "magnetic_order": "antiferromagnetic"}, "notes_on_the_results": {"notes": ["Another cut of this face gives 1.36 J/m², as the mean of its two sides.", "The remaining notes are on the crystal's structure and ground state.", "DFT often gives a metal weak moments that the real one lacks, so this one's may not be real."]}, "run_times": {"this_property": ["The learned potential PET-OMat, first guess at the structure, which DFT may not use (12 atoms): 8 s on 4 vCPUs (Intel Xeon).", "The learned potential PET-OMat, screening and relaxations of candidate slabs, 3 runs (at most 96 atoms): from 42 s (1 face) to 3.9 min (14 faces) on 16 vCPUs, summing to 5.6 min.", "r²SCAN relaxation in a fixed cell, 6 runs (spin-polarised, cell with vacuum): from 1.8 min (12 atoms, 121 k-points, 5 steps) to 9.8 min (24 atoms, 33 k-points, 5 steps) on 16 vCPUs, summing to 35 min.", "r²SCAN single point, 9 runs (spin-polarised): from 1.7 min (24 atoms, 80 k-points, cell with vacuum) to 7.5 min (24 atoms, 64 k-points, cell with vacuum) on 16 vCPUs, summing to 35 min.", "Together these used 20 vCPU-hours.", "These runs were for 5 cuts of its faces together."]}}